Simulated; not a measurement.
{"formula": "SrBiFeTiO6", "space_group": "R3", "property": "band gap and magnetic moments under pressure", "method": {"name": "r²SCAN+U (U = 2.5 eV on Fe and 1.4 eV on Ti), from cells of slightly less and more volume with the shape and atoms relaxed, at 0 K", "program": "dft", "known_error": "In our tests of r²SCAN on nine mostly stiff crystals without moments, the gap's dE/d ln V was on average 1.0 eV from the measured one and its dE/dP 7 meV per GPa, though a soft crystal's error per GPa can be many times that, and those tests say nothing of a magnet's slopes."}, "notes": ["The slopes leave out spin–orbit coupling, which can change them.", "The remaining notes are on the crystal's structure and ground state.", "In our tests on oxides, the gap in r²SCAN with a U missed measured ones by 0.5 eV on average, and was about as often too wide as too narrow.", "r²SCAN+U can choose the wrong magnetic order, or give one to a crystal that really has none."], "caution": "Some of these results are doubtful; see the notes after them.", "values": {"gap_slope_with_pressure_meV_per_GPa": -5.1, "gap_slope_with_log_volume_eV": 0.61, "least_direct_gap_slope_with_log_volume_eV": 0.22, "log_moment_slope_with_log_volume": 0.05, "hydrostatic_bulk_modulus_GPa": 118}, "structure": {"cell": {"a": 5.59, "c": 13.739}, "sites": [["Sr", "3a", 0, 0, 0], ["Bi", "3a", 0, 0, 0.475], ["Fe", "3a", 0, 0, 0.7575], ["Ti", "3a", 0, 0, 0.2496], ["O", "9b", 0.0209, 0.558, 0.0221], ["O", "9b", 0.1142, 0.3377, 0.8492]], "relaxed_in": "r²SCAN+U (U = 2.5 eV on Fe and 1.4 eV on Ti)", "starting_structure": "a calculated one from the Materials Project"}, "ground_state": {"method": "r²SCAN+U", "program": "dft", "energy_above_hull_meV_per_atom": 21, "band_gap_eV": 2.71, "band_gap_with_spin_orbit_eV": 2.63, "magnetic_order": "antiferromagnetic"}, "notes_on_the_results": {"notes": ["With 2% less and more volume (steps of 0.02 in ln V), and the shape and atoms relaxed, in the same magnetic order, the pressure changes by +2.53 and −2.21 GPa, which is a bulk modulus of 118 GPa. Each 1% of volume changes a by 0.25% and c by 0.50%.", "The r²SCAN+U gap changes by −14 meV when squeezed and by +10 meV when stretched, so dE/d ln V is 0.61 eV and dE/dP is −5.1 meV per GPa.", "The least direct gap changes by −7 meV when squeezed and by +1 meV when stretched, so its dE/d ln V is 0.22 eV and its dE/dP is −1.9 meV per GPa. The two sides differ, so that slope is rough.", "The integral of the spin density's size, which is 0.49 μB per atom, changes by −0.09% when squeezed and by +0.09% when stretched, so d ln m/d ln V is 0.05.", "A slope of under 1 eV in the volume is within the method's error, so even its sign is unsure."]}, "run_times": {"this_property": ["r²SCAN+U relaxation in a fixed cell, 9 runs (20 atoms, 168 k-points, spin-polarised): from 58 s (3 steps) to 1.9 min (6 steps) on 16 vCPUs (AMD EPYC), summing to 14 min.", "r²SCAN+U single point with band energies, 3 runs (20 atoms, 168 k-points, spin-polarised): from 39 s (bands at 56 k-points) to 63 s (bands at 98 k-points) on 16 vCPUs (AMD EPYC), summing to 2.6 min.", "Together these used 4.4 vCPU-hours."]}}